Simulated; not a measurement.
{"formula": "Sr3Nb2O7", "space_group": "I4/mmm", "property": "surface energy and work function", "of": {"face": "(1 0 1)", "terminations": ["Sr, with O at 0.38 Å, Sr at 0.74 Å and O at 1.19 Å beneath it as cut", "O, with Sr at 0.35 Å and O at 0.81 Å beneath it as cut"]}, "method": {"name": "r²SCAN on a slab", "program": "dft", "known_error": "In our r²SCAN tests, work functions were 0.2 eV too low on average and up to 0.7 (37 faces of 16 crystals), and five elements' mean surface energies within 21% of measurement; compounds' are untested."}, "notes": ["Those differ slightly, which adds to the error of any difference between the runs, and can by itself fail a check.", "The surface stress is rough: in our test on one face of a metal, it went from 0.8 to 1.9 N/m with the mesh and the thickness.", "The cut breaks 28.2 Sr–O (2.73 to 2.85 Å) and 4.7 Nb–O (2.01 Å) bonds per nm², for the two new faces together.", "The slab's two sides differ, so its energy and stress are their means, and any pair of numbers is in the order of the terminations.", "The slab is bare and stoichiometric. A learned potential (PET-OMat) chose its cut and starting positions, from which r²SCAN relaxed it, with its middle held. A reconstruction may have been missed, and no other thickness was tried."], "structure": {"cell": {"a": 4.022, "c": 20.754}, "sites": [["Sr", "2a", 0, 0, 0], ["Sr", "4e", 0, 0, 0.1862], ["Nb", "4e", 0, 0, 0.4024], ["O", "2b", 0, 0, 0.5], ["O", "4e", 0, 0, 0.3027], ["O", "8g", 0, 0.5, 0.0969]], "relaxed_in": "r²SCAN", "starting_structure": "a calculated one, made by putting other elements into a structure from the Materials Project or the Crystallography Open Database and relaxing it with the learned potential PET-OMat", "slab": {"atoms": 36, "thickness_A": 11.8, "surface_cell": {"a": 4.02, "b": 10.76, "gamma": 100.8}}}, "values": {"mean_surface_energy_J_per_m2": 1.13, "work_function_eV": [2.33, 1.93], "mean_tensile_surface_stress_averaged_over_directions_N_per_m": 1.2, "outer_atoms_move_out_from_slab_middle_A": [{"Sr": -0.3}, {"O": -0.19}]}, "ground_state": {"method": "r²SCAN", "program": "dft", "energy_above_hull_meV_per_atom": 12, "magnetic_order": "none"}, "notes_on_the_results": {"notes": ["Another cut of this face gives 1.1 J/m²."]}, "run_times": {"this_property": ["The learned potential PET-OMat, first guess at the structure, which DFT may not use (12 atoms): 11 s on 4 vCPUs (Intel Xeon).", "The learned potential PET-OMat, screening and relaxations of candidate slabs, 3 runs (at most 112 atoms): from 2.3 min (1 face) to 5.8 min (14 faces) on 16 vCPUs, summing to 10 min.", "r²SCAN relaxation in a fixed cell (24 atoms, 81 k-points, cell with vacuum, 4 steps): 43 s on 4 vCPUs (Intel Xeon 6975P-C).", "r²SCAN single point (24 atoms, 196 k-points, cell with vacuum): 46 s on 4 vCPUs (Intel Xeon 6975P-C).", "r²SCAN single point, 4 runs: from 87 s (12 atoms, 1,428 k-points) to 2.0 min (24 atoms, 714 k-points) on 4 vCPUs, summing to 6.8 min.", "r²SCAN single point, 3 runs (cell with vacuum): from 67 s to 2.2 min (both of those: 72 atoms, 42 k-points) on 16 vCPUs, summing to 4.7 min.", "r²SCAN relaxation in a fixed cell (36 atoms, 36 k-points, cell with vacuum, 9 steps): 7 s on one H100 GPU.", "r²SCAN relaxation in a fixed cell, 2 runs (72 atoms, 18 k-points, cell with vacuum): 2.5 min (8 steps) and 2.6 min (9 steps) on 16 vCPUs (AMD EPYC).", "Together these used 5.9 vCPU-hours and 7 s of an H100.", "These runs were for 4 cuts of its faces together."]}}